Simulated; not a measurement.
{"formula": "Sr3InP3", "space_group": "Cmce", "property": "relaxed structure and formation energy", "method": {"name": "r²SCAN+rVV10", "program": "dft"}, "notes": ["A learned potential took the relaxation's first steps, and DFT finished it. No distortion of lower symmetry was looked for, except any that an order of spins or orbitals brings, so the crystal may be unstable against one.", "The hull is built from a list of measured and predicted phases of these elements, in the same method. Most of those were relaxed by a learned potential and then loosely by DFT, which in a few left the potential's cell as it was.", "A label such as Sr1 counts that element's sites, in the structure's order.", "The formation energy is relative to fcc Sr (ferromagnetic in r²SCAN+rVV10, unlike the real metal; the moments lower that metal by about 8 meV per Sr atom), fcc In and black P (measured enthalpies usually start from red P or else from white P, which lies higher)."], "caution": "Some of these results are doubtful; see the notes after them.", "structure": {"cell": {"a": 18.961, "b": 6.71, "c": 12.452}, "sites": [["Sr", "8f", 0, 0.1669, 0.1493], ["Sr", "16g", 0.178, 0.1771, 0.8681], ["In", "8d", 0.4111, 0, 0], ["P", "8f", 0, 0.2199, 0.3934], ["P", "16g", 0.1613, 0.2229, 0.6235]], "relaxed_in": "r²SCAN+rVV10", "before_relaxation": {"source": "a guess, made by putting other elements into another crystal's structure, and relaxing or resizing it with learned potentials", "space_group": "Cmce", "cell": {"a": 19.172, "b": 6.611, "c": 12.579}, "sites": [["Sr", "8f", 0, 0.1693, 0.1497], ["Sr", "16g", 0.179, 0.183, 0.8678], ["In", "8d", 0.4118, 0, 0], ["P", "8f", 0, 0.2165, 0.3929], ["P", "16g", 0.1611, 0.2196, 0.6238]]}}, "values": {"formation_energy_eV_per_atom": -1.119, "energy_above_hull_meV_per_atom": 48, "cohesive_energy_eV_per_atom": 3.85, "band_gap_eV": 1.03, "gap_is_direct": true, "least_direct_gap_eV": 1.03, "density_g_per_cm3": 3.95, "volume_Å3_per_atom": 28.29, "magnetic_order": "none", "dimensions_of_bonding": 3, "is_polar": false, "nearest_neighbours_Å": {"In–P": 2.55, "Sr–P": 3.05}, "neighbours": {"Sr1": "5 P at 3.05 to 3.28 Å [SrP₅ square pyramid; 1 more P at 3.75 Å]", "Sr2": "6 P at 3.06 to 3.68 Å and 1 In at 3.20 Å [SrP₆ octahedron, uneven bonds, angles 73 to 102°]", "In": "4 P (2 at 2.55 and 2 at 2.60 Å) and 2 Sr at 3.20 Å [InP₄ tetrahedron, angles 99 to 115°]", "P1": "2 In at 2.60 Å (81° apart) and 5 Sr at 3.05 to 3.46 Å", "P2": "1 In at 2.55 Å and 6 Sr (5 at 3.06 to 3.27 and 1 at 3.68 Å)"}, "shortest_distances_of_other_pairs_Å": {"In–In": 3.37}, "lowest_mixture_of_other_formulas": [{"formula": "Sr11InP9", "space_group": "Iba2", "share_of_atoms": 0.5, "formation_energy_eV_per_atom": -1.266, "structure_is_by_analogy": true}, {"formula": "Sr3In2P4", "space_group": "Pnnm", "share_of_atoms": 0.482, "formation_energy_eV_per_atom": -1.025, "structure_is_from": "the Materials Project"}, {"formula": "SrIn2", "space_group": "P6_3/mmc", "share_of_atoms": 0.018, "formation_energy_eV_per_atom": -0.626, "structure_is_from": "the Materials Project"}], "energy_above_that_mixture_meV_per_atom": 20}, "measured": ["Measured on Sr3InP3 (orthorhombic, Pnma): density 4.06 g/cm³ (X-ray density).", "Measured on Sr3InP3 (Pnma): volume 27.47 Å³/atom (diffraction)."], "notes_on_the_results": {"notes": ["Through its 5 P, Sr1 shares edges with 7 Sr and 2 In, and corners with 8 Sr (Sr–P–Sr 87 to 173°) and 4 In. Through its 6 P, Sr2 shares a face with 1 In, edges with 11 Sr, and corners with 7 Sr (Sr–P–Sr 108 to 169°) and 4 In. Through its 4 P, In shares faces with 2 Sr, edges with 2 Sr and 1 In, and corners with 12 Sr.", "The crystal lies 48 meV per atom above another structure of this formula, a measured one (COD 7222864) in space group Pnma. That structure has a formation energy of −1.168 eV per atom and 27.3 Å³ per atom, and is listed with 28 atoms in its primitive cell. On its own mesh of k-points, that structure's gap is 1.1 eV in r²SCAN+rVV10.", "The relaxed crystal is itself among the listed phases, one built by analogy with a form of Sr₃GaP₃.", "No moments survive from a start with parallel spins.", "The band gap is direct, at Γ.", "At its size, the gap in r²SCAN+rVV10 is typically 20 to 40% too narrow, by our tests, and can be under half the real one."], "on_the_method": {"known_error": "On compounds with a large volume per atom in our tests, it missed measured formation enthalpies by 0.06 eV per atom and volumes by 1.7% on average. Its competing phases and elements may have used any of our builds. Put on one zero, their energies agreed within 0.13 meV per atom in nine of ten, but about one magnetic run in fifty ended in another state."}}, "run_times": {"relaxation_and_ground_state": ["The learned potential PET-MAD, first guess at the structure, which DFT may not use (28 atoms): 9 s on 4 vCPUs (AMD EPYC).", "r²SCAN+rVV10 single point, 2 runs (28 atoms): 14 s (12 k-points, spin-polarised) and 15 s (48 k-points) on 16 vCPUs.", "r²SCAN+rVV10 relaxation (28 atoms, 12 k-points, 5 steps): 15 s on 16 vCPUs (Intel Xeon).", "r²SCAN+rVV10 single point with band energies, 2 runs (28 atoms, 12 k-points): 8 s (bands at 4 k-points) and 22 s (bands at 38 k-points) on 16 vCPUs (AMD EPYC).", "Together these used 20 vCPU-minutes."]}}